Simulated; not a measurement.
{"formula": "K3SbS4", "space_group": "Cmc2_1", "property": "the optical frequencies, with the atoms that move in each", "method": {"name": "lattice dynamics at Γ, starting from the crystal as relaxed in optB86b-vdW", "program": "VASP 6.6.1", "run_in": "optB86b-vdW", "as_run": ["VASP calculated the vibrations at Γ from displacements in optB86b-vdW, for the relaxed crystal."], "in_general": "The harmonic frequencies at the zone centre of the primitive cell are calculated in the ground state's own method and magnetic order, for a metal or an insulator. They leave out the longitudinal shift, anharmonicity and the rest of the zone, so they can't show that a crystal is stable. Against 15 or more crystals' measurements, r²SCAN's and HSE06's highest frequency was typically 2 or 3% off, more if soft. Our DFT code gives the force constants, or VASP the forces on displaced atoms, from which our own scripts take them. The scripts impose the crystal's symmetry and the acoustic sum rule, and find the modes."}, "notes": ["VASP calculated the vibrations at Γ from displacements in optB86b-vdW, for the relaxed crystal."], "values": {"lowest_optical_vibration_at_Γ_in_cm⁻¹": 25, "highest_vibration_at_Γ_without_the_longitudinal_shift_in_cm⁻¹": 357}, "structure": {"cell": {"a": 10.597, "b": 11.199, "c": 7.645}, "sites": [["K", "4a", 0, 0.2066, 0], ["K", "8b", 0.2258, 0.4729, 0.0103], ["Sb", "4a", 0, 0.2542, 0.5005], ["S", "4a", 0, 0.0676, 0.3509], ["S", "4a", 0, 0.4132, 0.2941], ["S", "8b", 0.1824, 0.2686, 0.6794]], "relaxed_in": "optB86b-vdW", "starting_structure": "a measured one from the Crystallography Open Database"}, "notes_on_the_results": {"notes": ["Optical vibrations at Γ in cm⁻¹, each with the element that has the largest share of its kinetic energy: 25 (76% K), 44 (57% K), 49 (80% K), 57 (46% Sb), 60 (41% K), 61 (46% Sb), 69 (80% K), 83 (78% K), 83 (70% K), 85 (58% K), 85 (57% K), 92 (58% K), 106 (82% K), 115 (86% K), 115 (82% K), 131 (51% K), 131 (49% K), 135 (62% K), 136 (82% S), 142 (61% S), 145 (61% S), 149 (87% K), 150 (82% K), 151 (59% S), 151 (81% K), 154 (60% S), 157 (56% S), 175 (97% S), 176 (99% S), 176 (95% S), 176 (93% S), 192 (69% S), 193 (85% S), 193 (69% S), 193 (69% S), 197 (77% S), 197 (78% S), 330 (98% S), 331 (99% S), 342 (77% S), 345 (76% S), 348 (76% S), 351 (73% S), 354 (73% S), 357 (72% S). In a polar crystal these are the transverse frequencies.", "Each element's frequency in cm⁻¹, if one of its atoms moved in every primitive cell, all in step, with the other atoms held, as a root mean square over sites and directions: K 118, Sb 195 and S 221. The root mean square of all the frequencies at Γ, with the three acoustic ones as zero, is 185 cm⁻¹."]}, "run_times": {"this_calculation": ["VASP, optB86b-vdW forces in one displaced cell for Γ phonons, 28 runs (16 atoms, 32 k-points): 4.2 to 13 min each on 16 vCPUs, summing to 3.1 h."]}}